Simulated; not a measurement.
{"formula": "Nd2MoO4(SeO3)2", "space_group": "P-1", "property": "band gap under pressure", "method": {"name": "r²SCAN, from cells of slightly less and more volume with the shape and atoms relaxed, at 0 K", "program": "our DFT code", "known_error": "In our tests of r²SCAN on nine mostly stiff crystals without moments, the gap's dE/d ln V was on average 1.0 eV from the measured one and its dE/dP 7 meV per GPa, though a soft crystal's error per GPa can be many times that; none of those tests used our PAW files with 4f in the core."}, "notes": ["With 4f held in the core, the band edges are those of the other electrons, and the real crystal may have a 4f level between them.", "The remaining notes are on the crystal's structure and ground state.", "Nd is calculated as trivalent, with its 4f electrons held in the core, so their moment and levels are left out. Its PAW file is pslibrary's, regenerated with an added f projector that was set by agreement with VASP.", "The gap in r²SCAN is usually too narrow, but the 4f levels that are left out, above all Pr's and Tb's, can really lie inside a wide gap, and make the real one narrower still."], "structure": {"cell": {"a": 5.38, "b": 6.916, "c": 12.628, "alpha": 85.59, "beta": 83.86, "gamma": 70.03}, "sites": [["Nd", "2i", 0.0858, 0.3858, 0.3523], ["Nd", "2i", 0.1678, 0.1969, 0.048], ["Mo", "2i", 0.3633, 0.7769, 0.4405], ["Se", "2i", 0.2615, 0.9254, 0.7765], ["Se", "2i", 0.3963, 0.6038, 0.132], ["O", "2i", 0.1202, 0.7361, 0.7794], ["O", "2i", 0.1442, 0.9931, 0.9039], ["O", "2i", 0.1454, 0.6272, 0.4694], ["O", "2i", 0.1756, 0.0228, 0.3931], ["O", "2i", 0.1835, 0.665, 0.2417], ["O", "2i", 0.1852, 0.5587, 0.0467], ["O", "2i", 0.3574, 0.3434, 0.6468], ["O", "2i", 0.4148, 0.2158, 0.2029], ["O", "2i", 0.4364, 0.832, 0.0812], ["O", "2i", 0.4786, 0.7858, 0.5649]], "relaxed_in": "r²SCAN", "starting_structure": "a measured one from the Crystallography Open Database"}, "values": {"gap_slope_with_pressure_meV_per_GPa": -23.4, "gap_slope_with_log_volume_eV": 1.65, "least_direct_gap_slope_with_log_volume_eV": 1.41, "hydrostatic_bulk_modulus_GPa": 70.5}, "ground_state": {"method": "r²SCAN", "program": "our DFT code", "energy_above_hull_meV_per_atom": 0, "band_gap_eV": 3.58, "magnetic_order_without_4f_moments": "none"}, "notes_on_the_results": {"notes": ["With 2% less and more volume (steps of 0.02 in ln V), and the shape and atoms relaxed, the pressure changes by +1.42 and −1.40 GPa, which is a bulk modulus of 70.5 GPa. Each 1% of volume changes a by 0.26%, b by 0.29% and c by 0.39%, and the angles too.", "The r²SCAN gap changes by −36 meV when squeezed and by +30 meV when stretched, so dE/d ln V is 1.65 eV and dE/dP is −23.4 meV per GPa.", "The least direct gap changes by −31 meV when squeezed and by +25 meV when stretched, so its dE/d ln V is 1.41 eV and its dE/dP is −20.0 meV per GPa."]}, "run_times": {"this_property": ["Our DFT code, r²SCAN relaxation in a fixed cell, 11 runs (30 atoms, 112 k-points): from 58 s (3 steps) to 2.4 min (7 steps) on 16 vCPUs, summing to 17 min.", "Our DFT code, r²SCAN single point with band energies, 3 runs (30 atoms, 24 k-points, bands at 70 k-points): 15 to 21 s each on 16 vCPUs, summing to 56 s.", "Together these used 4.7 vCPU-hours."]}}